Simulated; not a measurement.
{"formula": "C12H12AuClF6N3P", "space_group": "P-1", "property": "Mössbauer parameters", "of": {"nucleus": "197Au"}, "method": {"name": "r²SCAN+rVV10", "program": "dft", "known_error": "Those of linear gold(I) were 11 to 38% too small, and those of square-planar gold(III) up to 1.9 mm/s off, most of all where the measured one is near zero."}, "notes": ["Spin–orbit coupling is left out, which can move the gradients at and beside Au. In our tests it moved some heavy elements' by next to nothing, and Bi's in Bi₂Se₃ by over half.", "The remaining notes are on the crystal's structure and ground state.", "In a crystal of molecules, the gap in r²SCAN+rVV10 was typically 35 to 45% narrower than by G₀W₀ in our tests."], "values": {"sites": {"Au": {"isomer_shift_mm_per_s": null, "quadrupole_splitting_mm_per_s": 2.15, "Vzz_1e21_V_per_m2": 20.1, "asymmetry": 0.22, "Vzz_axis": "at 88° to its shortest bond (to N)"}}}, "structure": {"cell": {"a": 7.003, "b": 9.038, "c": 12.979, "alpha": 105.84, "beta": 99.4, "gamma": 103.82}, "sites": [["N", "2i", 0.0635, 0.2601, 0.4488], ["N", "2i", 0.2287, 0.5159, 0.6293], ["N", "2i", 0.2331, 0.3777, 0.3086], ["H", "2i", 0.0473, 0.9595, 0.6805], ["H", "2i", 0.0512, 0.8592, 0.4475], ["H", "2i", 0.03, 0.2734, 0.7637], ["H", "2i", 0.0734, -0.0014, 0.1365], ["H", "2i", 0.1428, 0.537, 0.9157], ["H", "2i", 0.2142, 0.1722, 0.5656], ["H", "2i", 0.2013, 0.1411, 0.0101], ["H", "2i", 0.2162, 0.0912, 0.3821], ["H", "2i", 0.3082, 0.7869, 0.8772], ["H", "2i", 0.337, 0.4426, 0.0802], ["H", "2i", 0.3519, 0.7638, 0.6869], ["H", "2i", 0.3548, 0.587, 0.2762], ["Au", "2i", 0.2443, 0.4773, 0.47], ["C", "2i", 0.0901, 0.2258, 0.5527], ["C", "2i", 0.0937, 0.1406, 0.3566], ["C", "2i", 0.1047, 0.3836, 0.7503], ["C", "2i", 0.134, 0.1284, 0.1636], ["C", "2i", 0.1388, 0.3775, 0.6474], ["C", "2i", 0.15, 0.2151, 0.2722], ["C", "2i", 0.1661, 0.5306, 0.8343], ["C", "2i", 0.2032, 0.2083, 0.0935], ["C", "2i", 0.2575, 0.6704, 0.8135], ["C", "2i", 0.2811, 0.3754, 0.132], ["C", "2i", 0.2846, 0.6597, 0.709], ["C", "2i", 0.2936, 0.4576, 0.2407], ["P", "2i", 0.4693, 0.8443, 0.1517], ["Cl", "2i", 0.4128, 0.7438, 0.486], ["F", "2i", 0.2491, 0.7254, 0.1431], ["F", "2i", 0.3103, 0.0377, 0.8405], ["F", "2i", 0.3662, 0.9084, 0.059], ["F", "2i", 0.4258, 0.2188, 0.755], ["F", "2i", 0.434, 0.9845, 0.2476], ["F", "2i", 0.4947, 0.2976, 0.9433]], "relaxed_in": "r²SCAN+rVV10", "starting_structure": "a measured one from the Crystallography Open Database"}, "ground_state": {"method": "r²SCAN+rVV10", "program": "dft", "energy_above_hull_meV_per_atom": 240, "magnetic_order": "none"}, "notes_on_the_results": {"notes": ["The parameters are for atoms at rest. Velocities are for the γ ray of 77.3 keV. The splitting has the sign of eQVzz, for the ground level's tabulated quadrupole moment Q of +547 mb (Stone, IAEA, INDC(NDS)-0833, 2021).", "At Au the isomer shift comes out as +2.44 mm/s.", "By Löwdin's projections in the DFT code, Au's d orbitals hold 9.14 electrons, and dxy + dx²−y² − (dxz + dyz)/2 − dz² is −0.59, with z along the axis of Vzz. These counts move charge from anions to cations, so they compare only between sites with like neighbours, and to about 0.03 electron. A positive imbalance makes Vzz more positive, but uneven p orbitals, which aren't counted, often outweigh it.", "The isomer shift is against a source in Pt, from the density at the nucleus by a straight line that is fitted to the measured shifts of 12 sites. It misses those by nearly a fifth of their range, so the shift isn't given as a value.", "The remaining notes are on the crystal's structure and ground state.", "Its volume ends 6% smaller than in the measured structure from which it began. The calculation leaves out thermal and zero-point expansion."]}, "run_times": {"this_property": ["r²SCAN+rVV10 single point with electric field gradients (72 atoms, 72 k-points): 99 s on 4 vCPUs (Intel Xeon).", "r²SCAN+rVV10 single point (72 atoms, 72 k-points): 1.9 min on 16 vCPUs (Intel Xeon).", "Together these used 37 vCPU-minutes."]}}